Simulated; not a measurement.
{"material": "amorphous Sb₃₁Ge₇Se₆₂", "nominal_atomic_percent": {"Ge": 7.0, "Sb": 31.0, "Se": 62.0}, "how_its_cells_were_made": "A learned potential (a NEP) cooled 6 melts of about 100 atoms (starting temperature 1200 K) at 0.7 K/ps, under 0.3 GPa, and another, PET-MAD, annealed them. VASP, in r²SCAN+rVV10 without spin, then relaxed each glass's atoms and volume at 0 K. The melts were cooled under a load, which was chosen to bring six trial glasses near their measured densities. So fast a quench leaves more disorder than a real glass has, and the composition may really crystallise or unmix.", "cell": "Number 3 of 6. One cell's values scatter about the glass's.", "atoms_in_the_cell": {"Ge": 7, "Sb": 30, "Se": 60}, "structure": {"method": "A learned potential's quench, last relaxed in r²SCAN+rVV10 by our DFT code.", "cubic_cell_side_angstrom": 14.36, "positions_angstrom": {"Ge": [[5.17, 13.96, 10.39], [5.25, 5.31, 5.15], [4.0, 2.6, 4.68], [0.33, 2.71, 13.74], [9.2, 0.93, 0.5], [5.25, 12.07, 3.03], [9.39, 10.02, 6.02]], "Sb": [[12.57, 2.01, 2.17], [4.16, 5.84, 8.65], [8.0, 3.36, 2.54], [8.85, 12.04, 3.14], [0.69, 11.19, 11.71], [13.97, 8.72, 1.63], [3.99, 9.76, 7.9], [0.29, 8.29, 7.94], [10.62, 4.15, 5.42], [14.15, 6.3, 4.48], [13.07, 12.48, 3.37], [11.83, 2.94, 8.29], [2.51, 8.16, 11.42], [9.58, 9.58, 9.56], [1.53, 13.67, 14.3], [7.16, 1.83, 12.0], [5.5, 5.83, 12.33], [7.51, 12.52, 8.14], [3.29, 2.08, 8.17], [2.21, 10.93, 4.61], [10.14, 7.55, 13.41], [7.23, 9.74, 0.69], [11.76, 4.29, 12.25], [14.3, 0.15, 6.81], [9.25, 5.62, 9.58], [10.13, 7.3, 3.01], [3.41, 9.71, 1.26], [0.0, 1.05, 10.47], [10.39, 11.24, 12.92], [3.86, 4.69, 1.52]], "Se": [[1.13, 6.67, 9.79], [10.98, 8.96, 7.4], [11.64, 9.66, 11.21], [3.89, 2.19, 2.4], [0.15, 3.76, 1.47], [13.84, 13.25, 9.03], [0.33, 11.21, 1.73], [5.3, 0.1, 12.67], [4.87, 9.75, 3.5], [6.85, 13.01, 4.49], [8.57, 6.66, 1.02], [2.35, 1.58, 13.27], [3.11, 13.05, 3.1], [2.95, 4.63, 5.38], [3.6, 11.93, 6.52], [13.68, 13.29, 12.81], [11.82, 0.96, 6.49], [0.07, 4.06, 11.85], [13.17, 8.7, 4.19], [2.94, 6.09, 12.91], [0.06, 0.31, 3.13], [10.91, 9.69, 0.59], [5.66, 3.93, 14.18], [13.54, 6.01, 6.93], [12.74, 1.28, 13.92], [3.0, 14.23, 9.47], [9.57, 2.11, 4.25], [11.82, 5.76, 10.05], [7.37, 10.04, 7.28], [10.62, 13.83, 1.73], [7.09, 1.11, 1.52], [8.85, 5.96, 4.87], [2.02, 7.75, 2.2], [11.77, 1.54, 10.47], [14.18, 11.86, 5.67], [2.9, 12.03, 12.77], [6.02, 6.66, 6.9], [2.38, 8.19, 6.37], [9.91, 3.2, 0.65], [7.94, 10.28, 12.61], [5.73, 11.68, 9.88], [6.23, 3.12, 5.35], [9.15, 0.22, 12.62], [12.29, 6.26, 13.94], [5.17, 8.39, 14.2], [9.21, 3.26, 8.37], [5.22, 4.1, 10.36], [12.15, 4.88, 3.41], [9.69, 12.17, 9.51], [6.07, 12.14, 0.81], [0.7, 2.62, 8.33], [6.89, 0.97, 9.48], [10.22, 12.16, 5.39], [5.0, 7.82, 10.05], [0.31, 8.97, 12.92], [8.8, 4.95, 12.0], [1.84, 10.64, 9.24], [8.42, 9.16, 4.02], [3.23, 0.77, 5.91], [5.56, 6.15, 2.98]]}}, "density": {"method": "The volume that VASP's r²SCAN+rVV10 gave after the learned potential's quench.", "known_error": "It was about 4% under the measured density in 32 chalcogenide glasses and films.", "g_per_cm3": 4.99}, "thermal_conductivity": {"method": "Calculated by the harmonic theory of Allen and Feldman, in r²SCAN+rVV10 without spin, by our plane-wave PAW DFT code. That relaxed the cell's atoms again at its volume, to 0.003 eV/Å, and found its force constants by perturbation theory, at 300 eV and Γ. They were interpolated to 4×4×4 wavevectors. The long-ranged forces of the Born charges are left out in this cell, where the filled and empty levels at that k-point, which may be a defect's, lie within 0.5 eV, and the levels there are smeared by 0.05 eV. A mode's diffusivity sums its couplings to the others by the heat flux, and we gave that sum's delta function a Gaussian's standard deviation of 0.34 meV, which is four spacings of the lower half of the modes. The modes have Bose–Einstein statistics, and the structure is frozen at every temperature. Anharmonicity, the long free paths of sound waves, any electrons' heat and a film's interfaces are left out.", "known_error": "It usually reads low, and it failed its check on changes. For about 35 chalcogenide glasses and films at room temperature, it gave a median of about 0.75 of the measured value, and 0.6 to 1.15 for eight in ten. Most bulk selenides read about 0.7, as did Ge₂Sb₂Te₅, the best-measured film, while one laboratory's films and two Te-rich glasses mostly read high. It followed the changes among bulk Ge–Ga–Se glasses, but among like tellurides it did worse than assuming none. Other temperatures are unchecked, and many such glasses soften or crystallise below 600 K.", "at_300_k_w_per_m_k": 0.159, "along_x_y_and_z_at_300_k_w_per_m_k": [0.138, 0.156, 0.183], "by_temperature_w_per_m_k": {"100 K": 0.144, "150 K": 0.152, "200 K": 0.156, "250 K": 0.158, "300 K": 0.159, "400 K": 0.16, "500 K": 0.16, "600 K": 0.161}}, "run_times": ["r²SCAN+rVV10 relaxation, perturbation theory and Allen–Feldman sums in our DFT code (97 atoms): 1,005 s on 16 vCPUs (AMD EPYC)."]}